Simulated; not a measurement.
{"formula": "Sr6SbP2Cl3", "space_group": "C2/m", "property": "Bader charges", "method": {"name": "r²SCAN+rVV10, with Bader's analysis of the density", "program": "our DFT code", "known_error": "In our tests on over 100 crystals, our DFT code's and VASP's mean charges of an element differed by 0.01 e in the median, and by about 0.3 e at most, in perchlorates, where our DFT code's match a calculation with all the electrons."}, "notes": ["A Bader charge is not an oxidation state: in a salt it's usually smaller, and in an alloy it also counts how the atoms share the space.", "Our own script averages the atoms' charges, and gives any maximum of the density on a bond between two like atoms of a non-metal or metalloid to those atoms.", "The values leave out spin–orbit coupling.", "The remaining notes are on the crystal's structure and ground state.", "Without spin–orbit coupling, a narrow gap in r²SCAN+rVV10 of a compound of Sb, Te, Hg or Tl can be too wide as well as too narrow."], "structure": {"cell": {"a": 19.265, "b": 4.506, "c": 8.75, "beta": 100.11}, "sites": [["Sr", "4i", 0.1668, 0, 0.1121], ["Sr", "4i", 0.1752, 0, 0.5736], ["Sr", "4i", 0.4899, 0, 0.7446], ["Sb", "2a", 0, 0, 0], ["P", "4i", 0.3327, 0, 0.6569], ["Cl", "2c", 0, 0, 0.5], ["Cl", "4i", 0.3286, 0, 0.1612]], "relaxed_in": "r²SCAN+rVV10", "starting_structure": "a calculated one from the Alexandria database"}, "values": {"mean_charges_e": {"Sr": 1.46, "Sb": -1.96, "P": -2.04, "Cl": -0.91}, "mean_basin_volumes_Å3": {"Sr": 20.9, "Sb": 53.2, "P": 42.9, "Cl": 36.6}}, "ground_state": {"method": "r²SCAN+rVV10", "program": "our DFT code", "energy_above_hull_meV_per_atom": 57, "magnetic_order": "none"}, "run_times": {"this_property": ["Our DFT code, r²SCAN+rVV10 single point with Bader charges (12 atoms, 120 k-points): 6 s on 16 vCPUs (AMD EPYC)."]}}